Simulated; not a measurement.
{"formula": "Dy5B2C5", "space_group": "P4/ncc", "property": "Bader charges", "method": {"name": "r²SCAN, with Bader's analysis of the density", "program": "our DFT code", "known_error": "In our tests on ten compounds of lanthanides with 4f in the core, our DFT code's charge on the lanthanide was 0.03 to 0.08 e higher than VASP's, and no other element's differed by more."}, "notes": ["Sites are numbered by element in the order of the structure's list, and are given only where an element's atoms differ by 0.05 e or more.", "A Bader charge is not an oxidation state: in a salt it's usually smaller, and in an alloy it also counts how the atoms share the space.", "Our own script averages the atoms' charges, and gives any maximum of the density on a bond between two like atoms of a non-metal or metalloid to those atoms.", "Electrons between the atoms, as in an electride, count as an atom's unless the density has a maximum there.", "The remaining notes are on the crystal's structure and ground state.", "Dy is calculated as trivalent, with its 4f electrons held in the core, so their moment and levels are left out. Its PAW file is pslibrary's, regenerated with an added f projector that was set by agreement with VASP."], "structure": {"origin_choice": 2, "cell": {"a": 8.138, "c": 10.721}, "sites": [["Dy", "4c", 0.25, 0.25, 0.1406], ["Dy", "16g", 0.0362, 0.6565, 0.1002], ["B", "8f", 0.0944, 0.9056, 0.25], ["C", "4c", 0.25, 0.25, 0.4012], ["C", "16g", 0.0521, 0.6482, 0.8755]], "relaxed_in": "r²SCAN", "starting_structure": "a calculated one from the Materials Project"}, "values": {"mean_charges_e": {"Dy": 1.73, "B": 1.52, "C": -2.33}, "charges_of_unlike_sites_e": {"Dy1": 1.81, "Dy2": 1.7, "C1": -2.09, "C2": -2.39}, "mean_basin_volumes_Å3": {"Dy": 15.5, "B": 5.0, "C": 18.0}}, "ground_state": {"method": "r²SCAN", "program": "our DFT code", "energy_above_hull_meV_per_atom": 0, "magnetic_order_without_4f_moments": "none"}, "run_times": {"this_property": ["Our DFT code, r²SCAN single point with Bader charges (48 atoms, 150 k-points): 25 s on 16 vCPUs (AMD EPYC)."]}}